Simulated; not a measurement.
{"formula": "InSbTe2", "space_group": "P2_1/m", "property": "plasma frequency and Fermi velocity", "method": {"name": "r²SCAN+rVV10", "program": "The DFT code and BoltzTraP2 26.3.1", "known_error": "In our tests on 28 metals, its plasma frequencies missed the measured ones by 13% in the median and were mostly too high, most of all in the magnets Fe and FeSn, at 1.7 and 2.6 times the measured."}, "notes": ["BoltzTraP2 interpolated the bands from 14022 irreducible k-points. The sums over the Fermi surface are at 300 K, without spin–orbit coupling. The plasma frequency is Drude's, unscreened. All electrons are taken to have one mean free path λ, which isn't calculated. Correlations that make electrons heavier are left out."], "structure": {"cell": {"a": 4.458, "b": 4.457, "c": 12.799, "beta": 99.96}, "sites": [["In", "2e", 0.0658, 0.25, 0.1288], ["Sb", "2e", 0.3209, 0.25, 0.6427], ["Te", "2e", 0.1882, 0.25, 0.3755], ["Te", "2e", 0.4322, 0.25, 0.8671]], "relaxed_in": "r²SCAN+rVV10", "starting_structure": "a calculated one from the Alexandria database"}, "values": {"plasma_frequency_eV": 2.98, "rms_fermi_velocity_1e5_m_per_s": 8.13, "resistivity_times_mean_free_path_1e-16_ohm_m2": 51.0, "lowest_plasma_frequency_eV": 0.85, "highest_plasma_frequency_eV": 3.61, "resistivity_times_mean_free_path_along_best_axis_1e-16_ohm_m2": 34.0, "resistivity_times_mean_free_path_along_worst_axis_1e-16_ohm_m2": 362}, "ground_state": {"method": "r²SCAN+rVV10", "program": "dft", "energy_above_hull_meV_per_atom": 108, "magnetic_order": "none"}, "notes_on_the_results": {"notes": ["The plasma frequency is 3.61 eV along a, 3.60 along b and 0.85 normal to the ab plane, with a root mean square of 2.98. On their own k-mesh, these sums have 0.16 states per eV and atom at the Fermi level.", "The resistivity times λ is 34.0 × 10⁻¹⁶ Ω m² along b, 37.5 along a and 362 normal to the ab plane, with a harmonic mean of 51.0.", "The remaining notes are on the crystal's structure and ground state.", "The crystal's structure is within 0.1 Å of space group Cmcm.", "Another structure of this formula, one built by analogy with a form of TlSbTe₂, in space group R-3m, lies 20 meV per atom below the crystal."]}, "run_times": {"this_property": ["r²SCAN+rVV10 single point with band energies, 19 runs (8 atoms, 168 k-points): from 13 s (bands at 98 k-points) to 69 s (bands at 1,758 k-points) on 16 vCPUs (AMD EPYC), summing to 14 min.", "BoltzTraP2, band interpolation and Boltzmann transport, 4 runs (8 atoms): from 4 s (4 bands, 98 irreducible k-points) to 18 s (5 bands, 1,758 irreducible k-points) on 4 vCPUs (AMD EPYC), summing to 34 s.", "BoltzTraP2, band interpolation and Boltzmann transport, 2 runs (8 atoms, 5 bands): 76 s (5,096 irreducible k-points) and 8.0 min (14,022 irreducible k-points) on 32 vCPUs (AMD EPYC).", "Together these used 8.7 vCPU-hours."]}}